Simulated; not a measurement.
{"step": "Mo(PhEt)2* → Mo(cyclo[C(CHCH3)CHCHCHCHCH])(PhEt)* + H*", "covered_by": "CO*, 9 in the cell, or 5.4 a nm²", "abbreviations": {"PhEt": "ethylbenzene, C8H10"}, "face": "Mo(321)", "about": "Part of a network of reactions for the thermal atomic layer deposition of Mo on itself. The slab was cut from the crystal at rev-vdW-DF2's lattice (a = 3.149 Å), and is 8.2 Å thick, with its lowest 45% of atoms held. It has narrow (110) terraces, between close-packed steps. In rev-vdW-DF2's tests of this slab with Cl, CO and an adatom, a finer k-mesh than the energies' moved an energy of adsorption by up to 0.02 eV (0.9%), a wider cell (where the site was the same) by 0.010 eV (0.5%), and more held layers by 0.007 eV (0.4%), where the percentages are of those energies' mean size.", "method": "Plane-wave PAW DFT in our DFT code. rev-vdW-DF2 made the structures and vibrations, from starts that learned potentials proposed, and r²SCAN+rVV10, optB88-vdW and RPBE are single points on those structures. optB88-vdW is close kin to rev-vdW-DF2, so their agreement shows little. RPBE has no dispersion, so it binds large fragments too weakly, to the slab and to each other. A star marks what is adsorbed. Energies are electronic, with no zero-point energy unless they say so. PET-MAD ran with D3 dispersion. The slab is Mo99, with its lowest 45 atoms held, in a cell of 1.67 nm² by 27.5 Å, with a dipole correction. Its k-mesh is 2×2 shifted for structures and 2×2 shifted for energies, which are extrapolated from a Gaussian smearing of 0.2 eV. Each energy had a search for lower electronic states. rev-vdW-DF2's also tested for a magnet, and the other methods have spin only where it found one. In a bond or a structure the slab's atoms are marked (s) and the layer's (l), and z is from the slab's highest atom under the layer alone. Atoms count as bonded within 1.22 times the sum of their covalent radii plus 0.1 Å, and hollows of different stacking aren't told apart. Wavenumbers are with the slab held still, so by the reduced mass the stretch of a bond to one of its atoms is too low, by up to about half where that atom is much the lighter. The layer is held still too, so the stretch of a heavy atom's bond to one of its light atoms can be several times too low. The layer's copies are spectators, and whatever the equation names is added to them. Every structure has that same count, which stay whole on the slab but are arranged anew, and its energy is taken against the layer alone, as its own search arranged it, which needn't be the lowest way. What is added can squeeze the spectators into the rest of a small cell, which can cost more than on a wide face at this coverage. Only a metal atom that is added, bare or in a complex, may bond to spectators, and not if one of its ligands is their like. Any other bond to one counts as another species, and so as another step. Whether such a layer would form, or last at a process's temperature, isn't tested here. Each reactant and product is at its lowest found, in a cell of its own with the whole layer. But Mo(PhEt)2* was sought by landing the free molecule, so a lower form may lie behind a barrier. A path may pass through such a form, and the values still count from the given one.", "the_layer_alone_in_rev-vdW-DF2": {"copies_by_their_bonds": {"C to 4 Mo; O to 1 Mo": 4, "C to 3 Mo; O to 2 Mo": 4, "C to 4 Mo; O to 2 Mo": 1}}, "search": "The learned potential PET-MAD began 18 scans and 40 guesses with the bonds half made, tried tops in 64 further arrangements of the spectators, and refined the lowest. DFT tried 2 of its lowest paths, and a lower one may exist. Moves between sites, of the spectators too, are taken to be faster than the step.", "known_errors": ["Against 15 barriers of small molecules on Ru, Rh, Ir and NiAl, derived from measurements (three are those of functionals that match molecular beams, one of them RPBE), the mean absolute error was 0.41 eV (46% of the mean size) in rev-vdW-DF2, 0.50 (55%) in r²SCAN+rVV10, 0.35 (39%) in optB88-vdW and 0.16 (18%) in RPBE. On average rev-vdW-DF2 put the 7 from the gas 0.56 eV (77%) too low, the 5 splittings on the surface 0.29 eV (31%) too low and the 3 recombinations 0.28 eV (22%) too high. In rev-vdW-DF2, 29 differences between them of over 0.2 eV (0.87 on average) were 58% off, and 86% had the right sign. So rev-vdW-DF2 missed our pass mark (0.2 eV and 25%, with differences under 50% off and 85% right in sign). RPBE met it. Trends between faces are barely tested. No measured case had a halogen, a precursor or a large ligand, or was on Mo or a silicide.", "In all 26 whole reactions that were checked against tabulated enthalpies (of metal halides, carbonyls and RuO₄), all four methods put the way from the gaseous precursor to the film too far uphill, by a mean 1.6 to 1.9 eV a molecule (47% to 57% of the mean size). Their spread doesn't show this error, and how it's shared among the steps is unknown.", "That check is of clean faces. Among spectators only two values were checked, water's binding among O on Ru and CO's barrier to burning among O on Rh (with 0.44 of a layer, against the measured 0.5), and the mean absolute error was 0.18 eV (20% of the mean size) in rev-vdW-DF2, 0.33 (37%) in r²SCAN+rVV10, 0.18 (21%) in optB88-vdW and 0.27 (30%) in RPBE. These are too few for a pass.", "A lower arrangement may exist. A fragment that is no step's reactant has seldom had such a start.", "Of 161 random states and tops on covered faces, a search twice as long from another seed found one lower by over 0.1 eV for 29 (18%), by 1.12 eV at most, and only a higher one for 25. It found one for 1 of the 2 that had none.", "In 14 random cases with no spin in the narrower cells, VASP's r²SCAN+rVV10 gave the saddles' heights over their two ends within 0.008 eV of this program's on average (1.0% of their mean size), and 0.04 eV at worst."], "outcome": "The top is a saddle that was converged on DFT's forces, with a negative curvature along its mode. DFT relaxations from its two sides gave the structures before and after it. Those could stop at 0.05 eV/Å, so either may be a shelf and no true minimum.", "top_above_the_reactants_eV": {"covered": {"rev-vdW-DF2": 0.71, "r²SCAN+rVV10": 0.77, "optB88-vdW": 0.82, "RPBE": 1.21, "range": "0.50 eV, 57% of their mean size (0.11 eV without RPBE)"}, "clean": {"rev-vdW-DF2": 0.42, "r²SCAN+rVV10": 0.43, "optB88-vdW": 0.51, "RPBE": 0.77}}, "top_above_the_free_molecule_eV": {"covered": {"rev-vdW-DF2": -3.48, "r²SCAN+rVV10": -3.74, "optB88-vdW": -3.5, "RPBE": 0.1, "range": "3.84 eV, 142% of their mean size (0.26 eV without RPBE)", "signs": "differ, but only by RPBE's"}, "clean": {"rev-vdW-DF2": -5.33, "r²SCAN+rVV10": -5.95, "optB88-vdW": -5.02, "RPBE": -2.12}}, "rise_of_the_top_from_the_clean_face_eV": {"rev-vdW-DF2": 1.85, "r²SCAN+rVV10": 2.21, "optB88-vdW": 1.52, "RPBE": 2.22, "range": "0.70 eV, 36% of their mean size (0.69 eV without RPBE)", "signs": "agree"}, "entrance": "PET-MAD pressed the molecule through the layer onto the slab and lifted it off in several ways, and DFT relaxed only the highest point of the lowest one or two, with the height of its centre held and springs that keep its bonds from stretching far, which can raise it. A point whose layer then moved by over 0.8 Å is passed over, so the easiest way in may be lower. It lay 3.2 Å from the slab, and at -0.97 eV against the free molecule in rev-vdW-DF2. So no clear barrier over the gas was seen, but the potential may hide one further in.", "rates": {"about": "By transition-state theory, at kT/h over the highest in free energy of the top and the two sides, with no tunnelling, diffusion or count of equivalent paths. Where two fragments meet, a constant is per site, and is to be multiplied by both coverages. The adsorbate's atoms vibrate harmonically on a rigid slab, with imaginary modes and those under 50 cm⁻¹ raised to that, which understates the entropy of what is loosely bound. They leave out the layer's own vibrations and the entropy of its arrangements. The products apart have no energy here, so no rise to them is counted.", "°C": [200, 300, 400], "forward": {"rev-vdW-DF2_zero_point_change_to_the_top_eV": -0.11, "rev-vdW-DF2_prefactor_over_the_top_at_300_°C_per_s": "6.7e+11", "log10_rate_constant_per_s": {"rev-vdW-DF2": [5.4, 6.6, 7.4], "r²SCAN+rVV10": [4.8, 6.1, 6.9], "optB88-vdW": [4.3, 5.6, 6.6], "RPBE": [0.1, 2.2, 3.6], "range": [5.3, 4.4, 3.8], "range_without_RPBE": [1.1, 1.0, 0.8]}}, "from_the_gas": {"about": "Of an ideal gas that is trapped at every collision, and then either leaves or takes this step, on 15 sites a nm². It assumes a free way to where the path begins, which may be a ready hole in the layer, so the real chance may be orders of magnitude lower.", "collisions_per_site_and_s_at_10_Pa": [4600.0, 4200.0, 3900.0], "log10_chance_per_collision_if_the_way_in_is_free": {"rev-vdW-DF2": [0.0, 0.0, 0.0], "r²SCAN+rVV10": [0.0, 0.0, 0.0], "optB88-vdW": [0.0, 0.0, 0.0], "RPBE": [-6.5, -6.6, -6.6], "range": [6.5, 6.6, 6.6], "range_without_RPBE": [0.0, 0.0, 0.0]}}}, "in_rev-vdW-DF2": {"apart": {"Mo(PhEt)2*": "Mo to 6 Mo; C to 1 Mo (×3); C to 2 Mo (×5)"}, "along_the_path": {"before": {"eV_against_the_top_on_the_structures_mesh": -0.59, "parting_C24–H25_Å": 1.1, "bonded": "Mo to 6 Mo; C to 1 Mo (×4); C to 2 Mo (×3); C to 3 Mo"}, "top": {"eV_against_the_top_on_the_structures_mesh": 0.0, "parting_C24–H25_Å": 1.59, "bonded": "Mo to 6 Mo; C to 1 Mo (×5); C to 2 Mo (×4)"}, "after": {"eV_against_the_top_on_the_structures_mesh": -0.23, "parting_C24–H25_Å": 2.27, "bonded": "Mo to 6 Mo; C to 1 Mo (×6); C to 2 Mo (×3); H to 1 Mo"}}, "at_the_top": {"bonds_to_the_slab_Å": {"Mo1–Mo(s)": [2.72, 2.74, 2.78, 2.99, 3.16, 3.21], "C9–Mo(s)": [2.22], "C10–Mo(s)": [2.46, 2.69], "C12–Mo(s)": [2.36], "C14–Mo(s)": [2.42, 2.64], "C16–Mo(s)": [2.15], "C18–Mo(s)": [2.44, 2.55], "C30–Mo(s)": [2.31, 2.39], "C32–Mo(s)": [2.3], "C34–Mo(s)": [2.67]}, "own_bonds_Å": {"C2–C6": 1.53, "C6–C9": 1.51, "C9–C10": 1.44, "C10–C12": 1.45, "C12–C14": 1.43, "Mo1–C16": 2.47, "C14–C16": 1.47, "Mo1–H17": 2.04, "C9–C18": 1.45, "C16–C18": 1.49, "Mo1–C24": 2.46, "C20–C24": 1.51, "Mo1–H25": 1.85, "Mo1–C27": 2.2, "C24–C27": 1.45, "Mo1–C28": 2.54, "C27–C28": 1.43, "C28–C30": 1.46, "C30–C32": 1.45, "C32–C34": 1.4, "Mo1–C36": 2.31, "C27–C36": 1.44, "C34–C36": 1.45}, "bader_charge_e": -1.03, "bader_charges_e": {"Mo1": 0.61, "C2": 0.03, "C6": 0.08, "C9": -0.12, "C10": -0.2, "C12": -0.16, "C14": -0.16, "C16": -0.3, "C18": -0.27, "C20": 0.04, "C24": -0.08, "C27": -0.11, "C28": -0.14, "C30": -0.29, "C32": -0.14, "C34": -0.1, "C36": -0.15}, "work_function_eV": {"the_layer_alone": 5.38, "with_it": 4.47}, "wavenumbers_cm-1": "861i 52 87 96 102 119 130 134 148 165 171 182 195 214 216 222 226 233 256 275 295 325 363 366 373 419 441 454 492 523 538 554 555 569 646 679 704 753 754 760 763 770 800 818 822 825 858 877 883 897 900 931 933 952 958 971 986 1000 1011 1028 1037 1045 1067 1078 1090 1126 1141 1145 1209 1213 1223 1245 1269 1289 1297 1325 1343 1346 1356 1364 1383 1394 1395 1398 1420 1423 1431 1444 1449 1454 1465 1538 2634 2789 2855 2922 2933 2937 2987 2991 3009 3010 3013 3017 3049 3070 3078 3081 3108 3125 3155", "to_the_nearest_spectators_Å": ["H33–O(l) 2.35", "H15–C(l) 2.36", "H35–O(l) 2.37"], "structure_Å": "Mo1 0.00 0.00 0.78; C2 -3.66 2.45 4.49; H3 -2.59 2.22 4.38; H4 -4.17 1.54 4.82; H5 -3.76 3.21 5.28; C6 -4.25 2.98 3.17; H7 -5.30 3.26 3.32; H8 -3.73 3.90 2.86; C9 -4.16 1.93 2.09; C10 -5.19 0.95 1.89; H11 -6.13 1.12 2.44; C12 -4.83 -0.41 1.53; H13 -5.46 -1.22 1.91; C14 -3.47 -0.72 1.23; H15 -3.16 -1.75 1.37; C16 -2.39 0.27 1.32; H17 -1.60 -0.11 2.03; C18 -2.86 1.67 1.49; H19 -2.08 2.38 1.82; C20 0.76 2.82 3.07; H21 0.93 2.88 4.15; H22 0.04 3.62 2.80; H23 1.70 3.03 2.55; C24 0.21 1.45 2.75; H25 -0.12 1.79 1.23; H26 -0.72 1.24 3.28; C27 1.09 0.30 2.66; C28 2.27 0.38 1.86; H29 2.65 1.37 1.59; C30 3.18 -0.75 1.74; H31 4.25 -0.54 1.96; C32 2.67 -2.05 2.13; H33 3.34 -2.90 2.24; C34 1.31 -2.16 2.46; H35 0.92 -3.14 2.73; C36 0.51 -1.00 2.80; H37 -0.37 -1.15 3.43; Mo(s) -0.48 -0.96 -1.74; Mo(s) 1.89 0.47 -1.71; Mo(s) -2.46 0.63 -0.80; Mo(s) -0.09 2.11 -0.94; Mo(s) 2.06 -1.68 -0.05; Mo(s) -0.36 -3.06 -0.12; Mo(s) -4.63 2.40 -0.03; Mo(s) -6.98 1.09 -0.12; Mo(s) -4.79 -0.71 -0.80; Mo(s) 4.45 -0.47 -0.27; O(l) 5.68 -2.85 2.03; C(l) -1.40 -3.31 1.58; O(l) 1.09 -5.43 2.14"}}, "doubts": ["Some of these results are doubtful; see the notes after them."], "notes_on_the_results": {"doubts": ["Mo(PhEt)2* has a ring that lies on the surface, and holds its Mo by only one carbon, so it's well on the way to splitting.", "Mo(PhEt)2* on the clean face has a ring that lies on the slab, and holds its Mo by only one carbon, so it's well on the way to splitting."]}, "run_times": ["a search for a fragment's layers with the learned potential PET-MAD (161 atoms): 7,889 s on 16 vCPUs (Intel Xeon).", "anneals by molecular dynamics, and relaxations with a learned potential, and not DFT (117 atoms): 109 s on one shared H100.", "relaxations with a learned potential, and not DFT (117 atoms): 2 s on one shared H100.", "rev-vdW-DF2 relaxation of a slab in our DFT code, 4 runs (117 atoms): 179 to 1,000 s each on 16 vCPUs (AMD EPYC, Intel Xeon).", "rev-vdW-DF2 single point on a slab in our DFT code, with a search for lower electronic states, 4 runs (117 to 154 atoms): 89 to 2,268 s each on 16 vCPUs (AMD EPYC, Intel Xeon).", "a search for a fragment's poses with the learned potential PET-MAD (136 atoms): 2,212 s on 16 vCPUs (Intel Xeon).", "a search for a step's saddles with the learned potential PET-MAD, 2 runs (136 to 154 atoms): 1,504 to 1,703 s each on 16 vCPUs (AMD EPYC, Intel Xeon).", "a search for a fragment's poses among spectators with the learned potential PET-MAD (154 atoms): 2,621 s on 16 vCPUs (AMD EPYC).", "rev-vdW-DF2 search for a saddle and its ends in our DFT code, with the learned potential PET-MAD choosing the steps (154 atoms): 2,686 s on 16 vCPUs (AMD EPYC).", "r²SCAN+rVV10 single point on a slab in our DFT code, with a search for lower electronic states, 2 runs (117 to 154 atoms): 290 to 893 s each on 16 vCPUs (AMD EPYC, Intel Xeon).", "optB88-vdW single point on a slab in our DFT code, with a search for lower electronic states, 2 runs (117 to 154 atoms): 94 to 121 s each on 16 vCPUs (AMD EPYC, Intel Xeon).", "RPBE single point on a slab in our DFT code, with a search for lower electronic states, 2 runs (117 to 154 atoms): 67 to 81 s each on 16 vCPUs (AMD EPYC, Intel Xeon).", "rev-vdW-DF2 force constants of an adsorbate by finite differences in our DFT code, 7 runs (154 atoms): 1,303 to 3,473 s each on 16 vCPUs (AMD EPYC, Intel Xeon)."]}